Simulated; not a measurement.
{"formula": "Mg3HgSe4", "space_group": "Pmn2_1", "property": "effective masses", "method": {"name": "r²SCAN+rVV10 without spin–orbit coupling or phonons, as the bare bands' conductivity masses, averaged over each edge's carriers at 300 K", "program": "The DFT code and BoltzTraP2 26.3.1", "known_error": "In our tests against HSE06 with spin–orbit coupling, r²SCAN's mean masses were 8% off for the electrons of 12 semiconductors and 13% off for the holes of nine, which were mostly too light."}, "notes": ["A carrier's mass is the harmonic mean over directions.", "The distance to the next band is the least at one k-point, among the states within 0.1 eV of the edge.", "Spin–orbit coupling on its heavy atoms can change the masses markedly.", "The remaining notes are on the crystal's structure and ground state.", "The gap in r²SCAN+rVV10 is typically 20 to 30% too narrow, by our tests."], "structure": {"cell": {"a": 8.466, "b": 7.33, "c": 6.896}, "sites": [["Mg", "2a", 0, 0.1674, 0], ["Mg", "4b", 0.2496, 0.3337, 0.4996], ["Hg", "2a", 0, 0.833, 0.5028], ["Se", "2a", 0, 0.1767, 0.372], ["Se", "2a", 0, 0.8342, 0.8905], ["Se", "4b", 0.2425, 0.3378, 0.8718]], "relaxed_in": "r²SCAN+rVV10", "starting_structure": "a calculated one from the Alexandria database"}, "values": {"electron_mass_mₑ": 0.22, "electron_masses_by_direction_mₑ": {"along a": 0.2, "along c": 0.21, "along b": 0.25}, "electron_density_of_states_mass_mₑ": 0.21, "effective_density_of_conduction_states_at_300_K_per_cm3": 2.4e+18, "conduction_bottom_at": "Γ", "distance_to_the_next_conduction_band_eV": 0.74, "hole_mass_mₑ": 1.6, "hole_masses_by_direction_mₑ": {"along a": 1.1, "along c": 2.0, "along b": 2.2}, "hole_density_of_states_mass_mₑ": 2.1, "effective_density_of_valence_states_at_300_K_per_cm3": 7.5e+19, "valence_top_at": "Γ", "distance_to_the_next_valence_band_eV": 0.0}, "ground_state": {"method": "r²SCAN+rVV10", "program": "dft", "energy_above_hull_meV_per_atom": 30, "magnetic_order": "none"}, "run_times": {"this_property": ["r²SCAN+rVV10 single point with band energies, 6 runs (16 atoms, 24 k-points): from 15 s (bands at 30 k-points) to 55 s (bands at 320 k-points) on 16 vCPUs (AMD EPYC), summing to 3.6 min.", "BoltzTraP2, band interpolation and Boltzmann transport (16 atoms, 6 bands, 509 irreducible k-points): 15 s on 4 vCPUs (AMD EPYC).", "Together these used 59 vCPU-minutes."]}}